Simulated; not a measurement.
{"formula": "GeTe", "space_group": "R3m", "property": "second-order optical susceptibility", "method": {"name": "r²SCAN perturbation theory to third order, for the electrons at low frequency with the ions held, on the structure from r²SCAN+rVV10", "program": "The DFT code, with our own scripts for the figures over directions", "known_error": "The error of these figures isn't known, since our tests against measurement counted no such run."}, "notes": ["The response has local fields but no excitons, and keeps r²SCAN's own gap, which is about 0.6 eV on its k-mesh, though a mesh can miss the band edges.", "The values leave out spin–orbit coupling.", "The remaining notes are on the crystal's structure and ground state.", "A real form can lie above another if it is made at high pressure or temperature. DFT can also misrank two forms, as r²SCAN puts rutile above anatase, and hcp Co above bcc.", "Without spin–orbit coupling, a narrow gap in r²SCAN+rVV10 of a compound of Sb, Te, Hg or Tl can be too wide as well as too narrow."], "caution": "Some of these results are doubtful; see the notes after them.", "structure": {"cell": {"a": 4.172, "c": 10.811}, "sites": [["Ge", "3a", 0, 0, 0], ["Te", "3a", 0, 0, 0.4677]], "relaxed_in": "r²SCAN+rVV10", "starting_structure": "a calculated one from the Materials Project"}, "values": {"powder_d_pm_per_V": null, "largest_d_with_pump_and_harmonic_polarised_alike_pm_per_V": null}, "ground_state": {"method": "r²SCAN+rVV10", "program": "dft", "energy_above_hull_meV_per_atom": 24, "magnetic_order": "none"}, "notes_on_the_results": {"notes": ["This run failed a check, so its figures are only in these notes, as calculated, and aren't given as values. The program's own bound on the numerical error of its third-order response, in r²SCAN, stayed over a quarter of the largest entry on the meshes that were tried.", "d = χ⁽²⁾/2 in pm/V, with x along a and z along c: d₃₁ = −1623, d₂₂ = −1173, d₃₃ = −155, and symmetry gives the rest.", "Kurtz and Perry's root mean square over orientations, as for a powder, is 1804 pm/V. With the pump and its harmonic polarised alike, d reaches 2608 pm/V, at θ = 61° from z and φ = −30° from x.", "The electrons' refractive index at low frequency is 6.320 for light polarised across c and 5.565 along it. Miller's ratio, the powder's d over the cube of the mean susceptibility of 36.0, is 0.039 pm/V.", "The k-points, the basis and the real-space grids leave an error of up to about 99% of the largest entry of χ⁽²⁾. That is the program's own bound, whose part from the k-points was 2 to 25 times the true error in our tests.", "The remaining notes are on the crystal's structure and ground state.", "The crystal lies 24 meV per atom above another structure of this formula, one from Alexandria in space group R-3m, whose strongest bonds, judged by their lengths, form layers."]}, "run_times": {"this_property": ["r²SCAN DFPT Raman tensors and χ⁽²⁾ with their ground state, 2 runs (2 atoms, 18×18×18 k-mesh for the field's response in a reduced basis): 4.2 min (6×6×6 k-mesh) and 9.1 min (8×8×8 k-mesh) on 16 vCPUs."]}}